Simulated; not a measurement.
{"formula": "MgPdO3", "space_group": "R3c", "property": "surface energy and band edges", "of": {"face": "(1 1 -2 0)", "termination": "O, with 2 O at 0.26 Å beneath it as cut"}, "method": {"name": "r²SCAN on a slab, with HSE06 for the band edges that are marked so", "program": "dft", "known_error": "In our tests on ten faces, ionisation energies were on average 0.4 eV off in HSE06 and 0.8 in r²SCAN, and up to 1.1 and 1.7 too low (MgO), and seven faces' affinities 0.3 and 0.4 eV off on average, and up to 0.9 and 1.2; the surface energy is untested."}, "notes": ["The band edges are the crystal's own, and leave out the face's states in the gap.", "The cut breaks 9.9 Mg–O (2.01 to 2.11 Å) and 9.9 Pd–O (2.01 to 2.03 Å) bonds per nm², for the two new faces together.", "The slab is bare and stoichiometric. A learned potential (PET-OMat) chose its cut and starting positions, from which r²SCAN relaxed it, with its middle held. A reconstruction may have been missed."], "caution": "The crystal's structure or ground state is in some doubt; see the notes after the results.", "values": {"surface_energy_J_per_m2": 1.89, "ionisation_energy_eV": 7.26, "electron_affinity_eV": 6.24, "ionisation_energy_hse06_eV": 8.27, "electron_affinity_hse06_eV": 6.13, "gap_at_face_eV": 0.34, "filled_surface_states_above_valence_top_eV": 0.68, "tensile_surface_stress_averaged_over_directions_N_per_m": 1.1, "outer_atoms_move_out_from_slab_middle_A": {"O": -0.06}}, "structure": {"cell": {"a": 5.121, "c": 13.665}, "sites": [["Mg", "6a", 0, 0, 0], ["Pd", "6a", 0, 0, 0.2026], ["O", "18b", 0.0372, 0.3626, 0.2724]], "relaxed_in": "r²SCAN", "starting_structure": "a calculated one from the Open Quantum Materials Database", "slab": {"atoms": 60, "thickness_A": 15.4, "surface_cell": {"a": 5.43, "b": 7.46, "gamma": 85.4}}}, "ground_state": {"method": "r²SCAN", "program": "dft", "energy_above_hull_meV_per_atom": 33, "magnetic_order": "none"}, "notes_on_the_results": {"notes": ["The remaining notes are on the crystal's structure and ground state.", "In our tests on compounds of Rh, Ir, Pd, Pt or Au with oxygen or a halogen, so narrow a gap in r²SCAN was typically 45 to 65% narrower than HSE06's, which may itself be too wide."]}, "run_times": {"this_property": ["The learned potential PET-OMat, first guess at the structure, which DFT may not use (10 atoms): 11 s on 4 vCPUs (Intel Xeon).", "The learned potential PET-OMat, screening and relaxations of candidate slabs, 5 runs (at most 128 atoms): from 64 s (1 face) to 8.1 min (13 faces) on 16 vCPUs (AMD EPYC), summing to 15 min.", "r²SCAN single point, 28 runs: from 12 s (30 atoms, 16 k-points, cell with vacuum) to 5.9 min (100 atoms, 60 k-points, cell with vacuum) on 16 vCPUs (AMD EPYC), summing to 35 min.", "r²SCAN single point, 7 runs: from 7 s (10 atoms, 108 k-points) to 47 s (40 atoms, 12 k-points, cell with vacuum) on 4 vCPUs (AMD EPYC), summing to 2.4 min.", "r²SCAN relaxation in a fixed cell, 11 runs (cell with vacuum): from 21 s (30 atoms, 12 k-points, 6 steps) to 2.3 min (60 atoms, 40 k-points, 6 steps) on 16 vCPUs (AMD EPYC), summing to 12 min.", "HSE06 single point with band energies (10 atoms, 196 k-points, bands at 1 k-point): 26 s on 16 vCPUs (AMD EPYC).", "r²SCAN single point with band energies, 2 runs (10 atoms, bands at 1 k-point): 6 s (4×4×4 k-mesh) and 7 s (196 k-points) on 4 vCPUs (AMD EPYC).", "r²SCAN single point with band energies, 2 runs (cell with vacuum): 72 s (60 atoms, 24 k-points, bands at 29 k-points) and 3.0 min (50 atoms, 110 k-points, bands at 38 k-points) on 16 vCPUs (AMD EPYC).", "HSE06 single point, 4 runs (cell with vacuum): from 69 s (30 atoms, 16 k-points) to 2.6 min (40 atoms, 12 k-points) on 16 vCPUs (AMD EPYC), summing to 7.0 min.", "Together these used 20 vCPU-hours.", "These runs were for 7 cuts of its faces together."]}}